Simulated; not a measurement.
{"film": "amorphous Ga₂O₃", "defect": "one H in an oxygen vacancy", "method": "Plane-wave PAW DFT in VASP 6.6.1, with the potentials In_d, Ga_d_GW, Zn, O and H, at 450 eV, in a periodic amorphous cell of about 72 metal atoms, made self-consistent at the one k-point (¼, ¼, ¼). Each run begins with a rough one in PBEsol, which in a charged cell gives a BRMIX warning, as it starts from neutral atoms. Every run is a single point at a structure that r²SCAN relaxed in our DFT code, in a cell that a learned potential had quenched. A defect's structure is a minimum from a search about one site. It needn't be the lowest there, nor its charge the stable one. The cell has one defect for about 100 O, and a uniform background cancels any charge. Its O are matched to the perfect film's by the least movement, which also names any vacant site, and a distance from the defect is from the nearest of that site and its H. r²SCAN and LAK are meta-GGAs, and HSE06 is a screened hybrid. A shift is a core electron's binding energy, as XPS sees it, less its element's mean in the perfect cell. An initial-state shift has no hole, and is that of the depth of r²SCAN's 1s level, for the metals too. A shift with the hole comes from the cost in total energy of taking an electron from one atom's O 1s, In 3d, Ga 2p or Zn 2p shell and out of the cell, while the valence electrons relax, without spin, and the atoms and the other core electrons are held. That cost less the 1s level's depth is set against its mean over eight O, or two atoms of that metal, drawn at random from the perfect cell, and the difference is added to the initial-state shift. A defect's cell is aligned with the perfect one on the levels of the half of the atoms that lie furthest from the defect. The atoms described are any hydroxyl's O, the nearest metal to any H on metal and, where electrons are trapped, the nearby metal or pair of metals whose spheres gain most s electrons in r²SCAN. Beside an H, those must also match the metals that hold the electrons in our DFT code. If that leaves no O or no metal, the most changed one is added, which is that within 4 Å whose 1s level the defect moves most, up or down. In, Ga and Zn count as bonded to O within 2.65, 2.35 and 2.5 Å, and to H within 2.45, 2.2 and 2.25, and H to O within 1.3.", "film's_making": "The film is modelled by 8 cubic, periodic and stoichiometric cells of 180 atoms, with no surface and no hydrogen of their own. A learned potential cooled each from a melt, at 10 K/ps from 1,900 to 700 K, at no pressure. r²SCAN relaxed the cells to zero pressure, though a cube keeps a shear stress of about 1 GPa, and aged them: it put a vacancy (neutral, and +2) or a proton at each O, or a hydride beside each metal atom, relaxed, undid that and relaxed again, and kept any form that was over 0.04 eV lower with no O–O or metal–metal bond. A wider search can still find lower ones. A sputtered or ALD film isn't made so, and its structure may differ.", "known_errors": "An initial-state shift can have the wrong sign beside a defect: in our first 450 or so defects, r²SCAN's hole added 0.4 to 1.0 eV at a hydroxyl, and took 0.3 to 1.0 eV from a metal with trapped electrons, 0.2 ± 0.1 from a hydride's metal and 0.1 ± 0.2 from an O beside a vacancy. Beside a charged defect that was alone, with no free carriers, the shifts would be roughly 0.2 eV higher for each positive charge and lower for each negative one, which can be 100% of them, and that isn't added. The few drawn atoms leave the zero of the shifts with a hole unsure by about 0.04 eV, or 8% of a shift of 0.5 eV. In five defects' cells, a cutoff of 600 eV or four k-points moved r²SCAN's shifts by at most 0.01 eV, or 2% of their mean size. Between gases, such shifts were within about 5% of those of PySCF with all electrons, though each metal had only two or three gases. No larger cell was tried, and no second code has repeated a film.", "lab_check": "Against hydroxyls' measured O 1s shifts in eight crystalline hydroxides and oxyhydroxides, r²SCAN's were 14% (0.16 eV) off on average, mostly too small, which passes our bar of 25%. LAK's and HSE06's were 12% off. In amorphous InGaZnO₄, ZnGa₂O₄ and ZnAl₂O₄, seven separations of O 1s from a metal's line, less the same in that metal's own oxide, were 92% (0.23 eV) off in r²SCAN, which misses that bar, though the sources themselves scatter by 0.1 to 0.3 eV. The shifts of metal–metal bonds in GaSe and InSe had the right sign and were 33% too small, but are too few for a test. No shift at a vacancy or a hydride was checked.", "series": "XPS shifts: single H atoms in oxygen vacancies in amorphous Ga₂O₃", "cell": {"name": "cell 7, site 131", "atoms_with_no_defect": "Ga72 O108", "side_Å": 12.8, "film's_density_g/cm³": 5.26}, "charge": "+1", "hydrogen_is": "H on metal", "metals_about_the_vacant_site_in_the_perfect_film": "Ga3", "atoms_within_4_Å_of_the_defect_or_described_below,_by_their_numbers_in_this_cell,_xyz_in_Å": "the vacant site: 0.49 -0.74 -0.32; H 179: 0.00 0.00 0.00; Ga 19: -1.03 -1.08 0.18; O 159: 0.54 -2.88 -0.66; O 132: 0.20 2.02 1.05; O 158: -1.78 -1.10 -1.59; Ga 39: 1.88 1.79 0.42; O 80: 0.56 -0.39 2.55; O 77: 1.88 1.31 -1.40; O 149: -0.93 2.03 -1.56; Ga 4: 1.81 -2.59 -1.94; O 128: -0.91 -2.40 1.54; Ga 34: -2.02 0.68 -2.07; O 89: 1.67 -1.22 -3.12; O 106: 2.30 -2.38 1.57; O 122: -2.88 -0.78 0.86; Ga 25: 0.62 -3.44 1.21; O 112: 3.07 0.54 1.16; Ga 37: 2.34 -0.68 2.37; Ga 24: 0.05 1.33 3.20; O 133: 3.48 -2.33 -1.14; Ga 11: 0.69 2.29 -2.59; Ga 23: -1.10 -1.37 3.11; O 163: -1.69 0.37 3.38; Ga 0: -0.55 3.66 1.11; Ga 43: -0.43 -4.34 -1.44; Ga 9: 0.24 -0.80 -4.24", "atoms": [{"line": "O 1s of atom 159", "is": "the most changed O within 4 Å", "neighbours_(and_how_many_O_each_metal_has)": "Ga at 1.83 Å (5 O), Ga at 1.92 Å (5 O), Ga at 1.96 Å (5 O)", "from_the_defect_Å": 2.17, "in_the_perfect_film": "Ga at 1.83 Å (4 O), Ga at 1.85 Å (5 O), Ga at 1.89 Å (5 O)", "moved_from_there_Å": 0.64, "initial-state_shift_in_r²SCAN_eV": 0.61, "of_which_the_change_from_the_perfect_film_eV": 0.8, "shift_with_the_hole_eV": {"r²SCAN": 0.53, "LAK": 0.54, "HSE06": 0.54}}, {"line": "Ga 2p of atom 19", "is": "the nearest metal to an H on metal", "neighbours": "O at 1.90, 1.93 and 1.99 Å; H at 1.51 Å; nearest metal Ga at 2.94 Å", "from_the_defect_Å": 1.51, "in_the_perfect_film": "O at 1.90, 1.92, 1.93, 1.95 and 2.00 Å; nearest metal Ga at 2.94 Å", "moved_from_there_Å": 0.56, "initial-state_shift_in_r²SCAN_eV": 0.44, "of_which_the_change_from_the_perfect_film_eV": 0.17, "shift_with_the_hole_eV": {"r²SCAN": 0.38, "LAK": 0.4, "HSE06": 0.36}}], "other_atoms_within_4_Å": {"columns": "the atom (and its neighbours), its distance from the defect in Å, its initial-state shift in r²SCAN, and the change in that from the perfect film, in eV", "rows": ["O 132 (Ga3) 2.29 -0.62 -0.43", "O 158 (Ga3) 2.63 0.81 0.62", "Ga 39 (4 O) 2.63 -0.27 -0.01", "O 80 (Ga3) 2.64 -0.64 0.11", "O 77 (Ga3) 2.69 -0.23 -0.03", "O 149 (Ga3) 2.73 0.36 -0.14", "Ga 4 (5 O, was 4 O) 2.79 0.20 0.09", "O 128 (Ga3) 2.86 0.57 0.40", "Ga 34 (4 O) 2.97 0.53 0.14", "O 89 (Ga3) 3.08 0.20 0.12", "O 106 (Ga3) 3.08 0.36 0.18", "O 122 (Ga3) 3.11 0.66 0.29", "Ga 25 (5 O) 3.11 0.52 0.50", "O 112 (Ga3) 3.24 -0.05 0.15", "Ga 37 (4 O) 3.27 -0.11 0.18", "Ga 24 (6 O) 3.47 -0.59 0.01", "O 133 (Ga3) 3.49 0.01 -0.15", "Ga 11 (6 O) 3.53 -0.03 -0.13", "Ga 23 (5 O) 3.57 -0.28 0.13", "O 163 (Ga3) 3.79 -0.08 0.16", "Ga 0 (5 O, was 4 O) 3.87 -0.24 -0.19", "Ga 43 (5 O) 3.88 0.42 0.31", "Ga 9 (4 O) 3.93 0.15 0.08"]}, "initial-state_shifts_in_r²SCAN_of_the_cell's_107_O": {"mean_change_from_the_perfect_film_of_the_13_within_4_Å_eV": 0.16, "greatest_eV": {"here": 0.98, "at_the_same_sites_in_the_perfect_film": 0.9}, "number_over_+0.8_eV": {"here": 3, "at_the_same_sites_in_the_perfect_film": 2}}, "rough_addition_to_the_shifts_beside_the_defect_if_it_were_alone,_with_no_background_or_free_carriers,_as_a_point_charge_in_the_film's_calculated_static_permittivity_eV": 0.23, "mean_seconds_for_one_hole_on_16_vCPUs,_with_the_last_two_starting_from_r²SCAN's_orbitals": {"the start in PBEsol": 310, "r²SCAN": 418, "LAK": 389, "HSE06": 2874}, "run_times": ["r²SCAN ground state, with core levels and field gradients, in VASP, 2 runs (180 atoms): 652 to 1,113 s each on 16 vCPUs (AMD EPYC, Intel Xeon).", "single points with a core hole in r²SCAN, then LAK, then HSE06, in VASP, 2 runs (180 atoms): 3,239 to 4,749 s each on 16 vCPUs (AMD EPYC, Intel Xeon).", "LAK ground state, with core levels and field gradients, in VASP (180 atoms): 646 s on 16 vCPUs (AMD EPYC).", "HSE06 ground state, with core levels and field gradients, in VASP (180 atoms): 3,521 s on 16 vCPUs (Intel Xeon)."]}